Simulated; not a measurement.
{"formula": "CaAu4Ga2", "space_group": "I4/mmm", "property": "relaxed structure and formation energy", "method": {"name": "r²SCAN", "program": "dft", "known_error": "On alloys and other crystals with few anions or none in our tests, it missed measured formation enthalpies by 0.05 eV per atom and volumes by 1.5% on average. Its competing phases and elements may have used any of our builds. Put on one zero, their energies agreed within 0.13 meV per atom in nine of ten, but about one magnetic run in fifty ended in another state."}, "notes": ["A learned potential took the relaxation's first steps, and DFT finished it. No distortion of lower symmetry was looked for, except any that an order of spins or orbitals brings, so the crystal may be unstable against one.", "The values with spin–orbit coupling rest on a further run, with no atom moved. All the others leave it out.", "The hull is built from a list of measured and predicted phases of these elements, in the same method. Most of those were relaxed by a learned potential and then loosely by DFT, which in a few left the potential's cell as it was.", "In our tests the cohesive energies of 22 transition metals missed by 0.4 eV per atom on average, and a compound carries its elements' errors in proportion.", "The states at the Fermi level are averaged over about 0.1 eV.", "The formation energy is relative to fcc Ca, fcc Au and α-Ga.", "Our list of phases has no other structure of this formula, so none was compared."], "values": {"formation_energy_eV_per_atom": -0.432, "energy_above_hull_meV_per_atom": 68, "cohesive_energy_eV_per_atom": 3.5, "band_gap_eV": 0.0, "states_at_fermi_level_per_eV_per_atom": 0.3, "unenhanced_sommerfeld_coefficient_mJ_per_K2_per_mol_of_atoms": 0.71, "density_g_per_cm3": 12.31, "volume_Å3_per_atom": 18.64, "magnetic_order": "none", "formation_energy_with_spin_orbit_eV_per_atom": -0.441, "band_gap_with_spin_orbit_eV": 0.0, "states_at_fermi_level_with_spin_orbit_per_eV_per_atom": 0.31, "dimensions_of_bonding": 3, "is_polar": false, "nearest_neighbours_Å": {"Ga–Ga": 2.69, "Au–Au": 2.79, "Ca–Au": 2.95}, "neighbours": {"Ca": "12 Au (4 at 2.95 and 8 at 3.33 Å)", "Au": "4 Au (2 at 2.79 and 2 at 2.86 Å), 4 Ga at 2.85 Å and 3 Ca (1 at 2.95 and 2 at 3.33 Å)", "Ga": "2 Ga at 2.69 Å and 8 Au at 2.85 Å"}, "shortest_distances_of_other_pairs_Å": {"Ca–Ga": 3.74}, "lowest_mixture_of_other_formulas": [{"formula": "CaAu3Ga", "space_group": "Pa-3", "share_of_atoms": 0.714, "formation_energy_eV_per_atom": -0.614, "structure_is_from": "the Materials Project"}, {"formula": "AuGa", "space_group": "Pnma", "share_of_atoms": 0.286, "formation_energy_eV_per_atom": -0.219, "structure_is_from": "the Materials Project"}], "energy_above_that_mixture_meV_per_atom": 68}, "structure": {"cell": {"a": 6.971, "c": 5.37}, "sites": [["Ca", "2a", 0, 0, 0], ["Au", "8h", 0.2997, 0.2997, 0], ["Ga", "4d", 0, 0.5, 0.25]], "relaxed_in": "r²SCAN", "before_relaxation": {"source": "a calculated one from the Alexandria database", "space_group": "Immm", "cell": {"a": 5.449, "b": 7.005, "c": 7.119}, "sites": [["Ca", "2a", 0, 0, 0], ["Au", "8l", 0, 0.2984, 0.3015], ["Ga", "4f", 0.2483, 0.5, 0]]}}, "notes_on_the_results": {"notes": ["The crystal's relaxation began in space group Immm with 7 atoms in the primitive cell, and ended within 0.03 Å of the higher symmetry of space group I4/mmm.", "No lower state came from starting with parallel spins."]}, "run_times": {"relaxation_and_ground_state": ["The learned potential PET-MAD, first guess at the structure, which DFT may not use (7 atoms): 13 s on 4 vCPUs (Intel Xeon).", "r²SCAN single point, 4 runs (7 atoms): from 7 s (96 k-points, spin-polarised) to 20 s (256 k-points, spin-polarised, light settings) on 4 vCPUs (Intel Xeon), summing to 50 s.", "r²SCAN relaxation, 2 runs (7 atoms): 14 s (320 k-points, 7 steps) and 22 s (9×9×9 k-mesh, 6 steps) on 16 vCPUs (Intel Xeon).", "r²SCAN single point with band energies (7 atoms, 320 k-points, bands at 244 k-points): 10 s on 16 vCPUs (Intel Xeon).", "r²SCAN single point with density of states (7 atoms, 192 k-points, 1,536-point k-mesh for the density of states): 18 s on 16 vCPUs (Intel Xeon).", "r²SCAN+SOC single point with density of states (7 atoms, 192 k-points, 1,536-point k-mesh for the density of states): 29 s on 16 vCPUs (Intel Xeon).", "Together these used 29 vCPU-minutes."]}}